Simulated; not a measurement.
{"series": "PFO* → PO* + F*, on the clean faces of conductors", "what_changes": "the face", "about": "These values are gathered from the members' own records, and the series may have further members that aren't given here. A pair of members is compared in the methods that have both. The methods disagree on it if two put it in opposite orders, each by more than any stated margin, and it's otherwise too close to tell if one is within that margin. Signs are counted likewise. A percentage is null where the mean size is within the margin. Agreement between methods doesn't show that they're right.", "quantities": [{"quantity": "the reaction's energy, in eV", "methods_and_checks": ["Plane-wave PAW DFT. rev-vdW-DF2 made the structures and vibrations, from starts that learned potentials proposed, and r²SCAN+rVV10, optB88-vdW and RPBE are single points on those structures. optB88-vdW is close kin to rev-vdW-DF2, so their agreement shows little, and RPBE has no dispersion, so it binds large fragments too weakly. A star marks what is adsorbed. Each fragment is alone in its cell on a clean face, where a film that grows is crowded and rough. Energies are electronic, with no zero-point energy unless they say so. Against 9 binding energies of H, O and small molecules on Ru, Rh and Ir, derived from measurements, the mean absolute error was 0.33 eV (29% of the mean size) in rev-vdW-DF2, 0.49 (43%) in r²SCAN+rVV10, 0.33 (29%) in optB88-vdW and 0.29 (25%) in RPBE. In rev-vdW-DF2, all of them were too strong. RPBE's error is mostly that of NH₃ and two alkanes, which it binds too weakly or not at all. In rev-vdW-DF2, 7 differences between them of over 0.2 eV (0.61 on average) were 25% off, and 100% had the right sign. So rev-vdW-DF2 missed our pass mark (0.2 eV and 25%, with differences under 50% off and 85% right in sign). Trends between faces are barely tested. No measured case had a halogen, a precursor or a large ligand, or was on Mo or a compound."], "members": [{"member": "Co(0001)", "rev-vdW-DF2": -0.06, "r²SCAN+rVV10": -0.16, "optB88-vdW": -0.08, "RPBE": -0.05}, {"member": "Ir(111)", "rev-vdW-DF2": 0.62, "r²SCAN+rVV10": 0.67, "optB88-vdW": 0.59, "RPBE": 0.5}, {"member": "Mo(110)", "rev-vdW-DF2": -0.73, "r²SCAN+rVV10": -0.76, "optB88-vdW": -0.8, "RPBE": -0.54}, {"member": "Pt(111)", "rev-vdW-DF2": 0.84, "r²SCAN+rVV10": 0.89, "optB88-vdW": 0.82, "RPBE": 0.69}, {"member": "Rh(100)", "rev-vdW-DF2": 0.06, "r²SCAN+rVV10": 0.02, "optB88-vdW": 0.05, "RPBE": -0.08}, {"member": "Rh(111)", "rev-vdW-DF2": 0.38, "r²SCAN+rVV10": 0.32, "optB88-vdW": 0.37, "RPBE": 0.37}, {"member": "Rh(211)", "rev-vdW-DF2": -0.34, "r²SCAN+rVV10": -0.43, "optB88-vdW": -0.31, "RPBE": -0.39}, {"member": "Ru(0001)", "rev-vdW-DF2": 0.2, "r²SCAN+rVV10": 0.17, "optB88-vdW": 0.17, "RPBE": 0.16}], "agreement": {"margin": 0.05, "all methods but RPBE": {"on_each_member's_sign": {"agree": 7, "disagree": 0, "too_close_to_tell": 1}, "on_each_pair's_order": {"agree": 28, "disagree": 0}}, "all methods": {"on_each_member's_sign": {"agree": 6, "disagree": 1, "too_close_to_tell": 1}, "on_each_pair's_order": {"agree": 27, "disagree": 0, "too_close_to_tell": 1}}, "r²SCAN+rVV10 against rev-vdW-DF2": {"on_each_member's_sign": {"agree": 7, "disagree": 0, "too_close_to_tell": 1}, "on_each_pair's_order": {"agree": 28, "disagree": 0}, "mean_difference": -0.0312, "mean_absolute_difference_as_percent_of_the_mean_size": 13.9, "mean_absolute_difference_in_changes_between_members_as_percent_of_their_mean_size": 10.7}, "optB88-vdW against rev-vdW-DF2": {"on_each_member's_sign": {"agree": 7, "disagree": 0, "too_close_to_tell": 1}, "on_each_pair's_order": {"agree": 28, "disagree": 0}, "mean_difference": -0.02, "mean_absolute_difference_as_percent_of_the_mean_size": 6.8, "mean_absolute_difference_in_changes_between_members_as_percent_of_their_mean_size": 5.0}, "RPBE against rev-vdW-DF2": {"on_each_member's_sign": {"agree": 6, "disagree": 1, "too_close_to_tell": 1}, "on_each_pair's_order": {"agree": 27, "disagree": 0, "too_close_to_tell": 1}, "mean_difference": -0.0388, "mean_absolute_difference_as_percent_of_the_mean_size": 22.0, "mean_absolute_difference_in_changes_between_members_as_percent_of_their_mean_size": 20.1}}}, {"quantity": "the barrier, as the rise from the reactants to the highest of them, the top and the products, in eV", "methods_and_checks": ["Plane-wave PAW DFT. rev-vdW-DF2 made the structures and vibrations, from starts that learned potentials proposed, and r²SCAN+rVV10, optB88-vdW and RPBE are single points on those structures. optB88-vdW is close kin to rev-vdW-DF2, so their agreement shows little, and RPBE has no dispersion, so it binds large fragments too weakly. A star marks what is adsorbed. Each fragment is alone in its cell on a clean face, where a film that grows is crowded and rough. Energies are electronic, with no zero-point energy unless they say so. Against 15 barriers of small molecules on Ru, Rh, Ir and NiAl, derived from measurements (three are those of functionals that match molecular beams, one of them RPBE), the mean absolute error was 0.41 eV (46% of the mean size) in rev-vdW-DF2, 0.50 (55%) in r²SCAN+rVV10, 0.35 (39%) in optB88-vdW and 0.16 (18%) in RPBE. On average rev-vdW-DF2 put the 7 from the gas 0.56 eV (77%) too low, the 5 splittings on the surface 0.29 eV (31%) too low and the 3 recombinations 0.28 eV (22%) too high. In rev-vdW-DF2, 29 differences between them of over 0.2 eV (0.87 on average) were 58% off, and 86% had the right sign. So rev-vdW-DF2 missed our pass mark (0.2 eV and 25%, with differences under 50% off and 85% right in sign). RPBE met it. Trends between faces are barely tested. No measured case had a halogen, a precursor or a large ligand, or was on Mo or a silicide."], "members": [{"member": "Co(0001)", "rev-vdW-DF2": 0.77, "r²SCAN+rVV10": 0.84, "optB88-vdW": 0.74, "RPBE": 0.74}, {"member": "Ir(111)", "rev-vdW-DF2": 0.99, "r²SCAN+rVV10": 1.11, "optB88-vdW": 0.95, "RPBE": 0.94}, {"member": "Mo(110)", "rev-vdW-DF2": 0.6, "r²SCAN+rVV10": 0.73, "optB88-vdW": 0.55, "RPBE": 0.74}, {"member": "Pt(111)", "rev-vdW-DF2": 1.1, "r²SCAN+rVV10": 1.24, "optB88-vdW": 1.07, "RPBE": 1.03}, {"member": "Rh(100)", "rev-vdW-DF2": 1.04, "r²SCAN+rVV10": 1.15, "optB88-vdW": 0.97, "RPBE": 0.94}, {"member": "Rh(111)", "rev-vdW-DF2": 0.88, "r²SCAN+rVV10": 0.98, "optB88-vdW": 0.84, "RPBE": 0.83}, {"member": "Rh(211)", "rev-vdW-DF2": 0.69, "r²SCAN+rVV10": 0.75, "optB88-vdW": 0.73, "RPBE": 0.65}, {"member": "Ru(0001)", "rev-vdW-DF2": 0.86, "r²SCAN+rVV10": 0.97, "optB88-vdW": 0.82, "RPBE": 0.79}], "agreement": {"margin": 0.05, "all methods but RPBE": {"on_each_member's_sign": {"agree": 8, "disagree": 0}, "on_each_pair's_order": {"agree": 24, "disagree": 0, "too_close_to_tell": 4}}, "all methods": {"on_each_member's_sign": {"agree": 8, "disagree": 0}, "on_each_pair's_order": {"agree": 21, "disagree": 1, "too_close_to_tell": 6}}, "r²SCAN+rVV10 against rev-vdW-DF2": {"on_each_member's_sign": {"agree": 8, "disagree": 0}, "on_each_pair's_order": {"agree": 25, "disagree": 0, "too_close_to_tell": 3}, "mean_difference": 0.105, "mean_absolute_difference_as_percent_of_the_mean_size": 12.1, "mean_absolute_difference_in_changes_between_members_as_percent_of_their_mean_size": 15.5}, "optB88-vdW against rev-vdW-DF2": {"on_each_member's_sign": {"agree": 8, "disagree": 0}, "on_each_pair's_order": {"agree": 25, "disagree": 0, "too_close_to_tell": 3}, "mean_difference": -0.0325, "mean_absolute_difference_as_percent_of_the_mean_size": 4.9, "mean_absolute_difference_in_changes_between_members_as_percent_of_their_mean_size": 15.2}, "RPBE against rev-vdW-DF2": {"on_each_member's_sign": {"agree": 8, "disagree": 0}, "on_each_pair's_order": {"agree": 22, "disagree": 1, "too_close_to_tell": 5}, "mean_difference": -0.0338, "mean_absolute_difference_as_percent_of_the_mean_size": 7.9, "mean_absolute_difference_in_changes_between_members_as_percent_of_their_mean_size": 33.2}}}]}